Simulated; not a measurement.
{"formula": "Mn3WO6", "space_group": "R3", "property": "band gap and magnetic moments under pressure", "method": {"name": "r²SCAN+U (U = 1.7 eV on Mn and 3 eV on W), from cells of slightly less and more volume with the shape and atoms relaxed, at 0 K", "program": "dft", "known_error": "In our tests of r²SCAN on nine mostly stiff crystals without moments, the gap's dE/d ln V was on average 1.0 eV from the measured one and its dE/dP 7 meV per GPa, though a soft crystal's error per GPa can be many times that, and those tests say nothing of a magnet's slopes."}, "notes": ["The slopes leave out spin–orbit coupling, which can change them.", "The remaining notes are on the crystal's structure and ground state.", "In our tests on oxides of divalent Mn or Ni, the gap in r²SCAN with a U was mostly too narrow, by up to 1.8 eV.", "r²SCAN+U can choose the wrong magnetic order, or give one to a crystal that really has none."], "values": {"gap_slope_with_pressure_meV_per_GPa": -42.7, "gap_slope_with_log_volume_eV": 6.07, "least_direct_gap_slope_with_log_volume_eV": 4.99, "log_moment_slope_with_log_volume": 0.07, "hydrostatic_bulk_modulus_GPa": 142}, "structure": {"cell": {"a": 5.325, "c": 14.071}, "sites": [["Mn", "3a", 0, 0, 0], ["Mn", "3a", 0, 0, 0.2254], ["Mn", "3a", 0, 0, 0.505], ["W", "3a", 0, 0, 0.7167], ["O", "9b", 0.011, 0.3783, 0.4489], ["O", "9b", 0.0575, 0.6812, 0.2903]], "relaxed_in": "r²SCAN+U (U = 1.7 eV on Mn and 3 eV on W)", "starting_structure": "a calculated one from the Open Quantum Materials Database"}, "ground_state": {"method": "r²SCAN+U", "program": "dft", "energy_above_hull_meV_per_atom": 9, "band_gap_eV": 2.18, "band_gap_with_spin_orbit_eV": 2.09, "magnetic_order": "ferrimagnetic"}, "notes_on_the_results": {"notes": ["With 2% less and more volume (steps of 0.02 in ln V), and the shape and atoms relaxed, in the same magnetic order, the pressure changes by +3.00 and −2.68 GPa, which is a bulk modulus of 142 GPa. Each 1% of volume changes a by 0.26% and c by 0.47%.", "The r²SCAN+U gap changes by −124 meV when squeezed and by +118 meV when stretched, so dE/d ln V is 6.07 eV and dE/dP is −42.7 meV per GPa.", "The least direct gap changes by −104 meV when squeezed and by +95 meV when stretched, so its dE/d ln V is 4.99 eV and its dE/dP is −35.1 meV per GPa.", "The integral of the spin density's size, which is 1.45 μB per atom, changes by −0.14% when squeezed and by +0.13% when stretched, so d ln m/d ln V is 0.07. The net moment doesn't change."]}, "run_times": {"this_property": ["r²SCAN+U relaxation in a fixed cell, 5 runs (10 atoms, 7×7×7 k-mesh, spin-polarised): from 13 s (1 step) to 37 s (6 steps) on 16 vCPUs (AMD EPYC), summing to 2.0 min.", "r²SCAN+U single point with band energies, 3 runs (10 atoms, 7×7×7 k-mesh, bands at 53 k-points, spin-polarised): 11 to 12 s each on 16 vCPUs (AMD EPYC), summing to 35 s.", "Together these used 41 vCPU-minutes."]}}